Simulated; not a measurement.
{"formula": "Zr2Ir3In2", "space_group": "R-3m", "property": "optical response and colour of a metal", "method": {"name": "r²SCAN", "program": "dft", "known_error": "In our tests on 21 metals, its reflectance near 633 nm missed the measured one by 4 percentage points in the median, but by 19 to 28 in copper, TiN and AuAl₂, and in an earlier test by 38 in VN."}, "notes": ["The spectrum is that of independent particles, without local fields or spin–orbit coupling. The free electrons' damping isn't calculated, but taken as 0.1 eV. The transitions between bands are smeared by 0.1 eV, and their lifetimes, which would smooth peaks and dips, are left out.", "A reflectance is a flat surface's at normal incidence, and the colour is that of its mirror reflection in daylight. They and ε are means over polarisations. The film is free-standing and has that mean ε, and the sunlight is AM1.5G. The sphere is far smaller than the wavelength, and a value for a range is a mean over photon energy. The dip is the lowest clear local minimum from 390 to 750 nm, and its place is only rough.", "The lowest plasmon is taken as the first energy at which ε₁ rises through zero with an ε₂ under 2, or under 5 if that zero is sharp. The strongest peak of energy loss can lie far higher. Over 8 eV ε₁ often grazes zero, so the plasmon can be many eV wide, and another zero could have counted. Its energy hasn't been tested against measurement."], "structure": {"cell": {"a": 4.611, "c": 21.779}, "sites": [["Zr", "6c", 0, 0, 0.3823], ["Ir", "3a", 0, 0, 0], ["Ir", "6c", 0, 0, 0.2571], ["In", "6c", 0, 0, 0.1299]], "relaxed_in": "r²SCAN", "starting_structure": "a calculated one from the Alexandria database"}, "values": {"unscreened_plasma_energy_of_free_electrons_eV": 3.71, "least_unscreened_plasma_energy_over_polarisations_eV": 3.47, "polarisation_of_plasmon_and_onset": "along c", "lowest_plasmon_eV": 13.06, "interband_onset_eV": null, "reflectance_percent": {"450 nm": 41, "550 nm": 48, "633 nm": 48, "650 nm": 47}, "permittivity_at_633_nm": {"ε1": 8.7, "ε2": 18}, "dip_in_reflectance": {"wavelength_nm": 440, "reflectance_percent": 41}, "interband_ε2": {"0.5 eV": 21, "0.75 eV": 26, "1 eV": 30, "1.25 eV": 23, "1.5 eV": 18, "2 eV": 18, "3 eV": 14, "5 eV": 14}, "colour_CIELAB": {"L*": 74, "a*": -1, "b*": 6, "C*": 6}, "sunlight_absorbed_by_an_opaque_piece_percent": 50, "daylight_through_a_10_nm_film_percent": 26, "width_of_hyperbolic_range_eV": 0.0, "absorption_of_a_small_sphere_in_water_um2_per_um3": {"400 to 700 nm": 12, "700 to 1350 nm": 5.3}, "mean_interband_ε2_from_800_to_2500_nm": 24}, "ground_state": {"method": "r²SCAN", "program": "dft", "energy_above_hull_meV_per_atom": 0, "magnetic_order": "none"}, "notes_on_the_results": {"notes": ["The free electrons' plasma energy is 3.71 eV (3.5 across c and 4.2 along c). The plasmon is given for light polarised along c, where the crystal conducts best. That polarisation's ε₁ first rises through zero at 0.66 eV, but with an ε₂ of 35 that is too damped to count as a plasmon. The lowest zero that is sharp, or has little loss, is the plasmon at 13.06 eV.", "Up to 8 eV, the mean ε₂ of the transitions between bands has local peaks of 31 at 0.9 eV and 19 at 4.4 eV. For light polarised along c, the ε₂ of the transitions between bands is already over 1 at 0.3 eV, the lowest energy that is looked at, so no onset is given. A clear window, in which it stays under 1 just above the plasmon, is looked for only where the plasmon lies under 5 eV.", "At 633 nm, depending on the polarisation, it reflects 46% across c and 52% along c, a contrast of 7 points by the unrounded values.", "The absorption of a small sphere of it in water has no strong, clear peak between 0.5 and 5 eV, but rises to 37 μm² per μm³ by 5 eV. The sphere's plasmon needs ε₁ near −3.5 and a small ε₂.", "From 1.08 eV to 1.77 eV, ε₁ is negative for one polarisation and positive for another, and that is the widest of several such stretches. But to count as hyperbolic it has to be larger in size than ε₂ in both, and no such range is 0.05 eV wide. Within that stretch it comes nearest at 1.44 eV, where ε is 8.8 + 16i across c and −3.2 + 28i along c."]}, "run_times": {"this_property": ["r²SCAN single point with independent-particle optics (7 atoms, 500 k-points, 65 empty bands, k·p interpolation between the k-points): 18 min on 4 vCPUs (AMD EPYC)."]}}